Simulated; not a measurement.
{"formula": "Cs2SeOF4", "space_group": "Cmcm", "property": "electric field gradients and quadrupole couplings", "method": {"name": "r²SCAN", "program": "dft", "known_error": "In our tests on 74 crystals, 83 quadrupole couplings of various elements lay typically 10% from the measured ones, and within 25% four times in five, though small ones can be far off."}, "notes": ["The gradients are for atoms at rest. Vzz is the tensor's principal value of largest size. A coupling is the size of eQVzz/h, for the isotope's tabulated quadrupole moment Q (Stone, IAEA, INDC(NDS)-0833, 2021). A site's number counts its element's sites in the structure's order.", "The remaining notes are on the crystal's structure and ground state.", "The gap of a halide in r²SCAN is typically 25 to 35% too narrow, by our tests."], "structure": {"cell": {"a": 6.467, "b": 14.47, "c": 7.152}, "sites": [["Cs", "4c", 0, 0.0506, 0.25], ["Cs", "4c", 0, 0.738, 0.25], ["Se", "4c", 0, 0.3825, 0.25], ["O", "4c", 0, 0.271, 0.25], ["F", "16h", 0.2213, 0.3888, 0.0561]], "relaxed_in": "r²SCAN", "starting_structure": "a calculated one, made by putting other elements into a structure from the Materials Project or the Crystallography Open Database and relaxing it with the learned potential PET-OMat"}, "values": {"sites": {"Cs1": {"Vzz_1e21_V_per_m2": -1.3, "asymmetry": 0.45, "isotope": "133Cs", "quadrupole_coupling_size_MHz": 0.108, "highest_NQR_line_MHz": 0.023}, "Cs2": {"Vzz_1e21_V_per_m2": 3.04, "asymmetry": 0.39, "isotope": "133Cs", "quadrupole_coupling_size_MHz": 0.252, "highest_NQR_line_MHz": 0.053}, "Se": {"Vzz_1e21_V_per_m2": -50.9, "asymmetry": 0.0}, "O": {"Vzz_1e21_V_per_m2": 14.6, "asymmetry": 0.05, "Vzz_axis": "along b (towards a neighbouring Se)", "isotope": "17O", "quadrupole_coupling_size_MHz": 9.03, "highest_NQR_line_MHz": 2.71}, "F": {"Vzz_1e21_V_per_m2": 11.7, "asymmetry": 0.15}}}, "ground_state": {"method": "r²SCAN", "program": "dft", "energy_above_hull_meV_per_atom": 0, "magnetic_order": "none"}, "notes_on_the_results": {"notes": ["By Löwdin's projections, O's p orbital along the axis of Vzz holds 1.37 electrons, and the two across it 1.74 each on average. These counts move charge from anions to cations, so they compare only between sites with like neighbours, and to about 0.03 electron. In our tests such counts followed large changes of a gradient, but not always those of about 10%."]}, "run_times": {"this_property": ["r²SCAN single point with electric field gradients (16 atoms, 120 k-points): 33 s on 4 vCPUs (Intel Xeon).", "r²SCAN single point (16 atoms, 120 k-points): 49 s on 4 vCPUs (Intel Xeon).", "Together these used 5.5 vCPU-minutes."]}}